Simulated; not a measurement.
{"formula": "K3Na(NO3)2", "space_group": "P-3m1", "property": "band gap", "method": {"name": "HSE06, without phonons or spin–orbit coupling", "program": "dft", "known_error": "We have no test on such magnets, and in our tests on 44 magnetic insulators of 3d metals HSE06 missed the measured gap by 0.7 eV on average."}, "notes": ["The remaining notes are on the crystal's structure and ground state.", "r²SCAN can choose the wrong magnetic order, or give one to a crystal that really has none."], "structure": {"cell": {"a": 5.538, "c": 6.845}, "sites": [["K", "1a", 0, 0, 0], ["K", "2d", "1/3", "2/3", 0.3295], ["Na", "1b", 0, 0, 0.5], ["N", "2d", "1/3", "2/3", 0.7553], ["O", "6i", 0.1974, 0.8026, 0.7141]], "relaxed_in": "r²SCAN", "starting_structure": "a calculated one from the Alexandria database"}, "values": {"band_gap_eV": 3.01, "gap_type": "indirect", "valence_top_at": "H", "conduction_bottom_at": "Γ", "least_direct_gap_eV": 3.23, "least_direct_gap_at": "M", "sizes_of_the_largest_moments_within_atomic_spheres_μB": {"N": 0.28, "O": 0.1}}, "ground_state": {"method": "r²SCAN", "program": "dft", "energy_above_hull_meV_per_atom": 44, "band_gap_eV": 1.74, "magnetic_order": "antiferromagnetic"}, "run_times": {"this_property": ["HSE06 single point with band energies (12 atoms, 36 k-points, bands at 3 k-points, spin-polarised): 40 s on 16 vCPUs (Intel Xeon)."]}}